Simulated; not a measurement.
{"formula": "IrGeAs", "space_group": "P2_1/c", "property": "relaxed structure and formation energy", "method": {"name": "r²SCAN", "program": "our DFT code", "known_error": "On compounds other than oxides and halides in our tests, it missed measured formation enthalpies by 0.06 eV per atom and volumes by 1.6% on average. Its competing phases and elements may have used any of our builds. Put on one zero, their energies agreed within 0.13 meV per atom in nine of ten, but about one magnetic run in fifty ended in another state."}, "notes": ["A learned potential took the relaxation's first steps, and DFT finished it. No distortion of lower symmetry was looked for, except any that an order of spins or orbitals brings, so the crystal may be unstable against one.", "The values with spin–orbit coupling rest on a further run, with no atom moved. All the others leave it out. In our tests on six compounds, our DFT code and VASP differed by 0.01 eV per atom on average in the coupling's effect on the formation energy.", "The hull is built from a list of measured and predicted phases of these elements, in the same method. Most of those were relaxed by a learned potential and then loosely by DFT, which in a few left the potential's cell as it was.", "In our tests the cohesive energies of 22 transition metals missed by 0.4 eV per atom on average, and a compound carries its elements' errors in proportion.", "The formation energy is relative to fcc Ir, diamond Ge and black As (not its usual form).", "Our list of phases has no other structure of this formula, so none was compared."], "caution": "Some of these results are doubtful; see the notes after them.", "values": {"formation_energy_eV_per_atom": -0.405, "energy_above_hull_meV_per_atom": 6, "cohesive_energy_eV_per_atom": 5.03, "band_gap_eV": 0.0, "states_at_fermi_level_per_eV_per_atom": 0.03, "unenhanced_sommerfeld_coefficient_mJ_per_K2_per_mol_of_atoms": 0.07, "density_g_per_cm3": 11.03, "volume_Å3_per_atom": 17.05, "magnetic_order": "none", "formation_energy_with_spin_orbit_eV_per_atom": -0.395, "band_gap_with_spin_orbit_eV": 0.0, "states_at_fermi_level_with_spin_orbit_per_eV_per_atom": 0.02, "dimensions_of_bonding": 3, "is_polar": false, "nearest_neighbours_Å": {"Ir–Ge": 2.46, "Ge–As": 2.49}, "neighbours": {"Ir": "3 Ge (1 at 2.46 and 2 at 2.52 Å), 3 As at 2.49 Å and 2 Ir at 2.90 and 2.99 Å", "Ge": "3 Ir (1 at 2.46 and 2 at 2.52 Å) and 3 As (1 at 2.49, 1 at 2.94 and 1 at 2.95 Å) [3 more As at 3.43 to 3.51 Å]", "As": "3 Ge (1 at 2.49, 1 at 2.94 and 1 at 2.95 Å) and 3 Ir at 2.49 Å"}, "shortest_distances_of_other_pairs_Å": {"Ge–Ge": 3.42}, "lowest_mixture_of_other_formulas": [{"formula": "IrAs2", "space_group": "P2_1/c", "share_of_atoms": 0.5, "formation_energy_eV_per_atom": -0.555, "structure_is_from": "the Materials Project"}, {"formula": "Ir4Ge5", "space_group": "P-4c2", "share_of_atoms": 0.375, "formation_energy_eV_per_atom": -0.355, "structure_is_from": "the Materials Project"}, {"formula": "Ge", "share_of_atoms": 0.125}], "energy_above_that_mixture_meV_per_atom": 6}, "structure": {"cell": {"a": 5.891, "b": 6.265, "c": 6.275, "beta": 117.96}, "sites": [["Ir", "4e", 0.2455, 0.0024, 0.4988], ["Ge", "4e", 0.3347, 0.6404, 0.6702], ["As", "4e", 0.168, 0.1262, 0.837]], "relaxed_in": "r²SCAN", "before_relaxation": {"source": "a calculated one from the Alexandria database", "space_group": "P2_1/c", "cell": {"a": 5.924, "b": 6.316, "c": 6.339, "beta": 117.82}, "sites": [["Ir", "4e", 0.2451, 0.003, 0.4981], ["Ge", "4e", 0.335, 0.6419, 0.6703], ["As", "4e", 0.1687, 0.1267, 0.8375]]}}, "notes_on_the_results": {"notes": ["The states at the Fermi level are averaged over about 0.1 eV. Its bands overlap so little that this average may be what gives it most of them, so they and the Sommerfeld coefficient are only rough.", "Through its 3 As, Ir shares an edge with 1 Ir, and corners with 4 Ir (Ir–As–Ir 124°) and 9 Ge. Through its 3 As, Ge shares edges with 2 Ge, and corners with 9 Ir and 2 Ge (Ge–As–Ge 176°).", "The relaxed crystal is itself among the listed phases, one from Alexandria.", "No lower state came from starting with parallel spins.", "Any gap is under 0.05 eV, as the valence and conduction bands touch or nearly do.", "With spin–orbit coupling any gap is at most 0.04 eV.", "Its bands, in r²SCAN, touch or overlap only slightly, and that functional can close a real gap."]}, "run_times": {"relaxation_and_ground_state": ["The learned potential PET-MAD, first guess at the structure, which DFT may not use (12 atoms): 12 s on 4 vCPUs (AMD EPYC).", "Our DFT code, r²SCAN single point, 5 runs (12 atoms): from 12 s (144 k-points, light settings) to 40 s (448 k-points) on 4 vCPUs (Intel Xeon 6975P-C), summing to 2.0 min.", "Our DFT code, r²SCAN relaxation (12 atoms, 96 k-points, 7 steps): 52 s on 4 vCPUs (Intel Xeon 6975P-C).", "Our DFT code, r²SCAN relaxation (12 atoms, 180 k-points, 5 steps): 28 s on 16 vCPUs (Intel Xeon).", "Our DFT code, r²SCAN single point with band energies, 3 runs (12 atoms, 240 k-points): from 23 s (bands at 17 k-points) to 2.0 min (bands at 372 k-points) on 4 vCPUs (Intel Xeon), summing to 3.0 min.", "Our DFT code, r²SCAN single point with band energies (12 atoms, 240 k-points, bands at 1,055 k-points): 43 s on 16 vCPUs (AMD EPYC).", "Our DFT code, r²SCAN single point with density of states (12 atoms, 90 k-points, 720-point k-mesh for the density of states): 64 s on 4 vCPUs (Intel Xeon Platinum 8259CL).", "Our DFT code, r²SCAN+SOC single point with density of states (12 atoms, 90 k-points, 720-point k-mesh for the density of states): 4 s on one H100 GPU.", "Our DFT code, r²SCAN+SOC single point with band energies (12 atoms, 90 k-points, bands at 14 k-points): 1.7 min on 4 vCPUs (Intel Xeon Platinum 8375C).", "Together these used 54 vCPU-minutes and 4 s of an H100."]}}